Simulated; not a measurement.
{"title": "HF splitting its H–F bond, from starts over GaF and O, on bare amorphous InGaZnO₄ (after 1 HF)", "sort": "a cation's further halogenation", "process": "chemical etching, by neutral molecules or atoms in a vacuum, with no ions, light or solvent", "equation": "*GaF + HF(g) → *GaF–F + H (on 1 O), where F96 is shared with In63", "notation": "A star marks an atom that is bound to the rest of the solid, a dot a dangling bond, and (g) one molecule or atom in the gas. A cation is written with every halogen that touches it, shared ones included, and without its other anions, so that isn't its valence.", "surface": "bare amorphous InGaZnO₄. The surface had already been through *Ga + *O + HF(g) → *Ga–F + *O–H. Each earlier step gave the lowest such product that a search found, whatever its barrier.", "molecules": ["HF, hydrogen fluoride"], "series": [{"series": "A molecule parts over two of the surface's atoms (the etchant: HF; the proton's relay: none; the earlier steps: 1 × HF on one cation; the atoms to which its halves are drawn: a cation and O)", "what_changes": "the surface and its site", "here": "bare amorphous InGaZnO₄; Ga and O"}, {"series": "A molecule parts over two of the surface's atoms (the etchant: HF; the proton's relay: none; the surface: bare amorphous InGaZnO₄; the atoms to which its halves are drawn: Ga and O; the earlier steps' gas: HF)", "what_changes": "the number of earlier steps on that atom", "here": "1"}, {"series": "A molecule parts over two of the surface's atoms (the etchant: HX; the proton's relay: none; the surface: bare amorphous InGaZnO₄; the earlier steps: 1 × HX on one Ga; the atoms to which its halves are drawn: Ga and O)", "what_changes": "the halogen X", "here": "F"}], "method": {"slab": "The slab was cut from a glass that the learned potential PET-MAD-S 1.6 quenched from the melt, and that r²SCAN+rVV10 relaxed to zero stress. Its lower part is held, and carries three split water molecules. That potential placed the water, and annealed the slab, and r²SCAN+rVV10 then chose among several forms. For this record DFT relaxed all but the 49 held atoms of the slab's 95 (Ga₁₂In₁₂Zn₁₂H₇O₅₁F), in a periodic cell of 10.83 by 10.76 Å at 88° (1.16 nm²) that is 27.5 Å high. The cell's sides and the held atoms' places were set beforehand, with our DFT code, another plane-wave PAW code.", "dft": "Plane-wave PAW DFT in VASP 6.6.1, with a cutoff of 500 eV, the Γ point alone, Gaussian smearing of 0.01 eV and a dipole correction. Each gas is one molecule in a box, at the same cutoff. The PAW datasets are VASP's F_GW_new, Ga_d, H_GW, In_d, O_GW_new and Zn_GW, whose projectors are applied in real space on slabs. Structures were converged on r²SCAN+rVV10's own forces, to 0.03 eV/Å unless a doubt says otherwise, by our optimiser, in which a learned potential only chooses the next point. Each energy is then a single point from a fresh start, with its total moment held at a whole number. Where a closed shell on a slab had orbitals that polarise easily, or a narrow gap, a start with opposed moments was tried too, and a triplet if that won, if the gap was narrow or, in r²SCAN+rVV10, if one atom had filled and empty levels close together. A molecule with a small gap was tried at other total moments. Other methods began from r²SCAN+rVV10's moments, and on a slab kept an open shell's total. The lowest state is given, and that search can miss a lower one. The values in HSE06-D3(BJ), rev-vdW-DF2 and RPBE are such single points on r²SCAN+rVV10's structures, and not those methods' own minima or saddles. RPBE has no dispersion term, so can put a state that dispersion binds, as it does a large adsorbed molecule, far too high. Short launches in RPBE start each run, seed its spins, and print the charges of r²SCAN+rVV10's orbitals, which they then hold still. Their energies and forces, of which VASP can warn, aren't used. HSE06's exact exchange is on VASP's coarser grid (PRECFOCK = Fast), which by an estimate puts about 1% of such cases off by 0.02 to 0.05 eV, or over 10% of a small value.", "search": "Paths were searched with the potential PET-MAD (PET-MAD-S 1.6, learned from r²SCAN without spin), with D3(BJ) added. From 5 choices of reacting atoms it relaxed 96 poses with the bonds half made, tried to climb from 7 of them to saddles, and drove the bonds from 10 other starts, and found 14 paths, repeats included. The choices were of these sorts: over two bonded atoms; over two atoms that aren't bonded. 5 of the lowest paths were then tried in DFT. The record gives one that runs downhill from the gas if there is one, and otherwise the lowest, preferring those without side reactions. Each saddle has a negative curvature in DFT, and was followed down on both sides. A lower path, or another reaction altogether, may exist. Any barrier between the gas and the path's start wasn't searched for in DFT. Beside those counts, a second search from 26 new starts, with another learned potential, offered DFT two further paths.", "zero_point_terms": "They are harmonic, from the vibrations of 13 atoms at and around the reacting bonds, with all the others held. DFT's are from central differences of 0.03 Å, which soften the turning of an X–H, so that a free H₂'s or HF's reads up to about 200i cm⁻¹. "}, "known_errors": ["This sort of step hasn't been checked against measurements. Where 17 saddles from the same search were set against experiments, mostly for small molecules on silicon and metals, r²SCAN+rVV10's energy from the gas was off by 0.38 eV on average (70% of their mean size), and too low in 16. These checks, and any counts of repeated searches, are from calculations in our DFT code, another code. The quickest 26 of 28 steps that were searched afresh in both codes had the same sort of outcome, though in one a search found only a part of the path. Their r²SCAN+rVV10 barriers and other energies differed by a mean 0.018 eV (under 2%), and by at most 0.05 eV but for two reaction energies (0.13 and 0.28 eV), whose searches probably found different products. The other 2 weren't compared.", "In a random 44 steps with a whole barrier, a harder search from another seed moved that by a mean 0.04 eV (3%), and lowered no highest saddle by over 0.05 eV, but in two it found only a barrier 0.3 or 0.5 eV (5 or 48%) higher. Of eight with a partial or stray path, it lowered one by 1.05 eV (75% of those barriers' mean). Of 11 with no barrier, it gave a saddle in one. ", "Energies are electronic ones, extrapolated to no smearing, with no zero-point, thermal or entropy terms and no spin–orbit coupling. They hold for this slab and coverage, and the slab's size wasn't varied for this case.", "A surface that earlier steps prepared may not be in its lowest form. "], "doubts": ["This is one patch of 1.2 nm² of one glass, whose sites differ from each other and from other patches'.", "Some of these results are doubtful; see the notes after them."], "reacting_bonds": {"mechanism_searched": "The molecule's F goes to Ga. Its H is drawn towards O, but may end elsewhere.", "site_and_mechanism": "over two atoms that aren't bonded", "bonds_to_form": ["Ga84–F96"], "bonds_to_break": ["F96–H97"], "pairs_that_the_search_drew_together": ["O74–H97"]}, "outcome": "One saddle was found on the path. The path's end is barely a minimum, and would hardly last.", "values": [{"quantity": "barrier, for a later part of the step", "definition": "The energy of the saddle less that of the path's start.", "eV": {"r²SCAN+rVV10": 0.11, "HSE06-D3(BJ)": 0.18, "rev-vdW-DF2": 0.14, "RPBE": 0.23}, "agreement": "The slab's 3 methods with dispersion span 0.07 eV, or 64% of r²SCAN+rVV10's value.", "zero_point_term_to_add_eV": {"r²SCAN+rVV10": 0.01}}, {"quantity": "saddle's energy from the gas, for a later part of the step", "definition": "The energy of the saddle less that of the reactants apart. It's negative where the saddle lies below the gas's level.", "eV": {"r²SCAN+rVV10": -1.15, "HSE06-D3(BJ)": -0.91, "rev-vdW-DF2": -0.97, "RPBE": -0.55}, "agreement": "The slab's 3 methods with dispersion agree on the sign, and span 0.24 eV, or 21% of r²SCAN+rVV10's value. RPBE, without dispersion, has the same sign as r²SCAN+rVV10.", "zero_point_term_to_add_eV": {"r²SCAN+rVV10": 0.1}}, {"quantity": "reverse barrier, for a part of the step", "definition": "The energy of the saddle less that of the path's end.", "eV": {"r²SCAN+rVV10": 0.02, "HSE06-D3(BJ)": -0.02, "rev-vdW-DF2": -0.01, "RPBE": -0.08}, "agreement": "The slab's 3 methods with dispersion lie on both sides of zero, and span 0.04 eV.", "zero_point_term_to_add_eV": {"r²SCAN+rVV10": -0.01}}, {"quantity": "largest rise, for a part of the step", "definition": "Each method's own largest rise from one state to a later one, between the reactants and the products, among the states that it calculated. In r²SCAN+rVV10 it's from the path's start to the saddle.", "eV": {"r²SCAN+rVV10": 0.11, "HSE06-D3(BJ)": 0.2, "rev-vdW-DF2": 0.15, "RPBE": 0.32}, "agreement": "The slab's 3 methods with dispersion span 0.09 eV, or 82% of r²SCAN+rVV10's value.", "zero_point_term_to_add_eV": {"r²SCAN+rVV10": 0.01}}, {"quantity": "adsorption energy", "definition": "The energy of the adsorbed complex less that of the reactants apart. It's negative where the gas binds, before it reacts. Only places near the reacting sites were searched.", "eV": {"r²SCAN+rVV10": -0.65, "HSE06-D3(BJ)": -0.61, "rev-vdW-DF2": -0.6, "RPBE": -0.36}, "agreement": "The slab's 3 methods with dispersion agree on the sign, and span 0.05 eV, or 8% of r²SCAN+rVV10's value. RPBE, without dispersion, has the same sign as r²SCAN+rVV10.", "zero_point_term_to_add_eV": {"r²SCAN+rVV10": 0.1}}, {"quantity": "reaction energy", "definition": "The energy of the path's end less that of the reactants apart. It's negative where the step releases energy. The product is the minimum in which this path ends, and may not be the lowest.", "eV": {"r²SCAN+rVV10": -1.17, "HSE06-D3(BJ)": -0.89, "rev-vdW-DF2": -0.96, "RPBE": -0.47}, "agreement": "The slab's 3 methods with dispersion agree on the sign, and span 0.28 eV, or 24% of r²SCAN+rVV10's value. RPBE, without dispersion, has the same sign as r²SCAN+rVV10.", "zero_point_term_to_add_eV": {"r²SCAN+rVV10": 0.11}}], "notes": ["The search met a form of the surface 0.07 eV below the one that it began from, and energies count from the lower. A state that doesn't share that form may be too high by about as much.", "A separate search over sites and conformers found no product of this equation alone that lies more than 0.05 eV below this path's.", "No rate is given, since the barrier or the vibrations that were calculated don't support one."], "states": {"about": "All of these are r²SCAN+rVV10's, unless a key names another method. An atom's number is its place in the cell, and a bonded neighbour is any atom within about 1.3 times the sum of the covalent radii, which at a saddle can be a mere contact. Energies count from the surface before the step, with any arriving gas far away. An imaginary wavenumber is from DFT's curvature along a direction that the optimiser's model gave, so its size is roughly a lower limit. Stiff vibrations are the harmonic ones above 1300 cm⁻¹, of the atoms around the reacting bonds alone. A slab's gap and edges are those of the whole thin slab at its k-points, surface states and underside included, so they aren't the material's own. Where a molecule has no bound empty level, its LUMO is a state of its box. The dipole is the whole cell's, and is positive where its positive end is on top. Bader's charges are from VASP's smooth valence density, in basins that critic2 found, and in tests lay up to 0.23 e from those of our DFT code (about 6% of Si's, and 10% of H's). ", "in_order": [{"state": "the surface before the step", "is": "a minimum", "stiff_vibrations_per_cm": [3812], "bonded_neighbours_Å": {"O74": "Ga70 1.85, Zn62 1.88, In64 2.20", "Ga84": "O72 1.87, O69 1.89, O79 1.90, O82 1.94, F94 2.20"}, "bader_charges_e": {"O74": -1.25, "Ga84": 1.92}, "gap_eV": {"r²SCAN+rVV10": 1.93, "HSE06-D3(BJ)": 3.1}, "band_edges_from_the_vacuum_eV": {"r²SCAN+rVV10": {"highest_filled": -6.44, "lowest_empty": -4.5}, "HSE06-D3(BJ)": {"highest_filled": -7.26, "lowest_empty": -4.16}}, "dipole_e_Å": -0.65}, {"state": "the arriving gas", "is": "a molecule of HF", "lengths_Å": {"F96–H97": 0.92}, "stiff_vibrations_per_cm": [4055], "bonded_neighbours_Å": {"F96": "H97 0.92", "H97": "F96 0.92"}, "bader_charges_e": {"F96": -0.77, "H97": 0.77}, "homo_lumo_gap_eV": {"r²SCAN+rVV10": 9.72, "HSE06-D3(BJ)": 10.73}}, {"state": "the adsorbed complex", "is": "a minimum off the path, the lowest that was found with the gas whole, which may lie at another site", "energy_eV": -0.65, "lengths_Å": {"F96–H97": 0.98, "H97–O69": 1.53, "F96–H95": 1.78}, "stiff_vibrations_per_cm": [2934, 3528], "bonded_neighbours_Å": {"O69": "Ga81 1.91, Ga84 1.94, Zn73 1.92", "H95": "O82 0.98", "F96": "H97 0.98", "H97": "F96 0.98"}, "bader_charges_e": {"O69": -1.27, "H95": 0.69, "F96": -0.8, "H97": 0.75, "sum over the atoms from the gas": -0.05}, "gap_eV": {"r²SCAN+rVV10": 1.94, "HSE06-D3(BJ)": 3.11}, "dipole_e_Å": -1.07}, {"state": "the path's start", "is": "a minimum", "energy_eV": -1.26, "lengths_Å": {"Ga84–F96": 3.62, "F96–H97": 1.47, "O74–H97": 1.02}, "stiff_vibrations_per_cm": [2668, 3815], "bonded_neighbours_Å": {"O74": "H97 1.02, Ga70 1.95, Zn62 1.97, In64 2.49", "Ga84": "O82 1.88, O72 1.89, O69 1.91, O79 1.95, F94 2.03", "F96": "In63 2.08", "H97": "O74 1.02"}, "bader_charges_e": {"O74": -1.34, "Ga84": 1.93, "F96": -0.77, "H97": 0.7, "sum over the atoms from the gas": -0.06}, "gap_eV": {"r²SCAN+rVV10": 1.85, "HSE06-D3(BJ)": 3.0}, "dipole_e_Å": -0.95, "other_bonds_since_the_reactants": "In63–F96 formed"}, {"state": "the saddle", "is": "a saddle", "energy_eV": -1.15, "lengths_Å": {"Ga84–F96": 2.51, "F96–H97": 1.56, "O74–H97": 1.0}, "angles_deg": {"H97–F96–Ga84": 103}, "stiff_vibrations_per_cm": [3067, 3800], "bonded_neighbours_Å": {"O74": "H97 1.00, Ga70 1.93, Zn62 1.95, In64 2.59", "Ga84": "O82 1.91, O69 1.92, O72 1.92, O79 1.96, F94 2.09", "F96": "In63 2.10", "H97": "O74 1.00"}, "bader_charges_e": {"O74": -1.32, "Ga84": 1.95, "F96": -0.78, "H97": 0.69, "sum over the atoms from the gas": -0.09}, "gap_eV": {"r²SCAN+rVV10": 1.87, "HSE06-D3(BJ)": 3.01}, "dipole_e_Å": -0.91, "other_bonds_since_the_reactants": "In63–F96 formed"}, {"state": "the path's end", "is": "a minimum", "energy_eV": -1.17, "lengths_Å": {"Ga84–F96": 2.11, "F96–H97": 1.72, "O74–H97": 0.98}, "stiff_vibrations_per_cm": [3429, 3797], "bonded_neighbours_Å": {"O74": "H97 0.98, Ga70 1.94, Zn62 1.96", "Ga84": "O69 1.91, O82 1.94, O72 1.94, O79 1.98, F96 2.11, F94 2.18", "F96": "Ga84 2.11, In63 2.14", "H97": "O74 0.98"}, "bader_charges_e": {"O74": -1.31, "Ga84": 1.97, "F96": -0.78, "H97": 0.68, "sum over the atoms from the gas": -0.09}, "gap_eV": {"r²SCAN+rVV10": 1.87, "HSE06-D3(BJ)": 3.02}, "dipole_e_Å": -0.87, "other_bonds_since_the_reactants": "In63–F96 formed, and In64–O74 parted"}]}, "structures": {"about": "Positions in Å of the reacting groups and the atoms that hold them, with the vacuum along +z. The minima and saddles are r²SCAN+rVV10's. The slab is periodic in its plane, so two bonded atoms may be printed a cell apart.", "the path's start": "Zn62 9.03 0.12 15.35; In63 12.63 2.96 16.30; In64 10.74 2.23 13.59; O69 10.39 7.02 16.62; Ga70 8.20 3.55 15.08; O72 11.74 4.17 14.58; O74 9.32 2.05 15.62; O79 8.95 5.07 15.80; O82 11.98 4.84 17.13; Ga84 10.87 5.41 15.71; F94 11.83 6.70 14.47; F96 11.04 2.22 17.42; H97 9.96 2.15 16.42", "the saddle": "Zn62 9.04 0.14 15.39; In63 12.69 3.13 16.19; In64 10.73 2.21 13.61; O69 10.39 7.00 16.66; Ga70 8.17 3.59 15.05; O72 11.70 4.18 14.51; O74 9.19 2.07 15.69; O79 8.95 5.11 15.75; O82 12.55 5.30 16.70; Ga84 10.89 5.39 15.75; F94 11.68 6.73 14.37; F96 10.84 3.30 17.15; H97 9.86 2.39 16.35", "the path's end": "Zn62 9.06 0.15 15.39; In63 12.73 3.16 16.09; In64 10.72 2.21 13.60; O69 10.42 6.96 16.67; Ga70 8.16 3.61 15.05; O72 11.68 4.17 14.46; O74 9.14 2.08 15.73; O79 8.93 5.12 15.72; O82 12.71 5.38 16.47; Ga84 10.89 5.33 15.80; F94 11.62 6.75 14.31; F96 10.85 3.61 17.03; H97 9.84 2.40 16.34"}, "notes_on_the_results": {"doubts": ["At the path's start F96–H97 parted already. No saddle was located for that, and one may lie higher.", "One of the potential's lowest adsorbed complexes reacted as DFT relaxed it, by this step or another, so there may be a way with no barrier."]}, "run_times": ["search for the lowest product with the learned potential PET-MAD and D3(BJ), 2 runs (95 to 97 atoms): 485 to 490 s each on 16 vCPUs (AMD EPYC).", "r²SCAN+rVV10 relaxation in VASP, with the learned potential PET-MAD choosing the steps, 11 runs (93 to 97 atoms): 811 to 3,564 s each on 32 vCPUs (AMD EPYC, Intel Xeon).", "r²SCAN+rVV10 single point in VASP, after a rough start in RPBE, 14 runs (93 to 97 atoms): 612 to 999 s each on 32 vCPUs (AMD EPYC).", "r²SCAN+rVV10 relaxation of a molecule in VASP, with the learned potential PET-MAD choosing the steps (2 atoms): 112 s on 8 vCPUs (AMD EPYC).", "r²SCAN+rVV10 single point of a molecule in VASP, after a rough start in RPBE (2 atoms): 94 s on 8 vCPUs (AMD EPYC).", "relaxations with the learned potential PET-MAD and D3(BJ) (95 atoms): 224 s on 8 vCPUs (AMD EPYC).", "search for the step's paths with the learned potential PET-MAD and D3(BJ) (97 atoms): 852 s on 16 vCPUs (AMD EPYC).", "starts for a second search with the learned potential PET-MAD and D3(BJ) (97 atoms): 287 s on 8 vCPUs (AMD EPYC).", "searches for saddles and their ends with a learned potential, and not DFT (97 atoms): 60 s on one shared H100.", "single points on a second search's paths with the learned potential PET-MAD and D3(BJ) (97 atoms): 86 s on 4 vCPUs (Intel Xeon).", "r²SCAN+rVV10 search for saddles and their ends in VASP, with the learned potential PET-MAD choosing the steps (97 atoms): 11,762 s on 32 vCPUs (AMD EPYC).", "rev-vdW-DF2 single point of a molecule in VASP, after a rough start in RPBE (2 atoms): 34 s on 8 vCPUs (AMD EPYC).", "RPBE single point of a molecule in VASP, after a rough start in RPBE (2 atoms): 20 s on 8 vCPUs (AMD EPYC).", "HSE06-D3(BJ) single point of a molecule in VASP, after a rough start in RPBE (2 atoms): 30 s on 8 vCPUs (AMD EPYC).", "rev-vdW-DF2 single point in VASP, after a rough start in RPBE, 5 runs (95 to 97 atoms): 724 to 1,028 s each on 16 vCPUs (AMD EPYC).", "RPBE single point in VASP, after a rough start in RPBE, 5 runs (95 to 97 atoms): 339 to 547 s each on 16 vCPUs (AMD EPYC, Intel Xeon).", "HSE06-D3(BJ) single point in VASP, after a rough start in RPBE, 5 runs (95 to 97 atoms): 895 to 1,353 s each on 32 vCPUs (AMD EPYC, Intel Xeon).", "r²SCAN+rVV10 force constants by finite differences in VASP, 5 runs (95 to 97 atoms): 10,687 to 16,318 s each on 32 vCPUs (AMD EPYC, Intel Xeon).", "r²SCAN+rVV10 force constants by finite differences in VASP (2 atoms): 263 s on 8 vCPUs (AMD EPYC)."]}